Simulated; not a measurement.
{"formula": "V2O3", "space_group": "Iba2", "property": "refractive index and optical absorption", "method": {"name": "r²SCAN+U by independent particles, moved to HSE06's gap, without excitons, local fields, phonons or spin–orbit coupling", "program": "dft", "known_error": "We have no test on magnets, and in our tests on 54 other crystals with direct gaps over 1.2 eV, it missed the refractive index measured below the gap by 3% on average."}, "notes": ["HSE06 can hold up moments and open a false gap in a compound that is really a metal, as many with one d electron or a mixed valence are.", "The onsets share the error of HSE06's gap. In our tests on seven magnetic oxides of Ti or V, HSE06's gap was 0.9 to 2.2 eV wider than the measured one.", "Coordinates of k are in the reciprocal axes of the conventional cell.", "The remaining notes are on the crystal's structure and ground state.", "The crystal's structure is within 0.1 Å of space group Ibca.", "In our tests on oxides, the gap in r²SCAN with a U missed measured ones by 0.5 eV on average, and was about as often too wide as too narrow.", "r²SCAN+U can choose the wrong magnetic order, or give one to a crystal that really has none.", "With a U, an order of the d orbitals can distort a crystal far more than it really does."], "caution": "Some of these results are doubtful; see the notes after them.", "values": {"refractive_index_at_long_wavelengths": 2.25, "electronic_permittivity": 5.04, "refractive_index_at_589_nm": 2.38, "refractive_index_at_589_nm_by_polarisation": {"along a": 2.34, "along b": 2.39, "along c": 2.41}, "birefringence_at_long_wavelengths": 0.028, "birefringence_at_589_nm": 0.064, "abbe_number": null, "onset_of_direct_absorption_at_1_per_μm_eV": 2.57, "onset_above_band_gap_eV": 0.24, "onset_of_direct_absorption_at_10_per_μm_eV": 2.83, "direct_absorption_at_589_nm_per_μm": 0, "efficiency_of_an_ideal_solar_cell_0.5_μm_thick_by_direct_absorption_percent": 11.0}, "structure": {"cell": {"a": 9.404, "b": 9.488, "c": 9.328}, "sites": [["V", "4a", 0, 0, 0], ["V", "4b", 0, 0.5, 0.0611], ["V", "8c", 0.0017, 0.2492, 0.2802], ["V", "8c", 0.2168, 0.2499, 0.0297], ["V", "8c", 0.2489, 0.4688, 0.7807], ["O", "8c", 0.0931, 0.3915, 0.9057], ["O", "8c", 0.0944, 0.1076, 0.154], ["O", "8c", 0.1318, 0.3501, 0.6345], ["O", "8c", 0.1328, 0.1482, 0.4271], ["O", "8c", 0.1401, 0.1211, 0.8761], ["O", "8c", 0.1408, 0.3791, 0.1835]], "relaxed_in": "r²SCAN+U (U = 1 eV on V)", "starting_structure": "a calculated one from the Materials Project"}, "ground_state": {"method": "r²SCAN+U", "program": "dft", "energy_above_hull_meV_per_atom": 0, "magnetic_order": "antiferromagnetic", "kind_of_order_is_decided_in_this_method": false}, "notes_on_the_results": {"notes": ["Every transition is moved up by 1.44 eV, which makes the least direct gap 2.37 eV, as in HSE06. The band gap in HSE06 is 2.33 eV, and without phonons nothing is absorbed between the two.", "The transition across r²SCAN+U's least direct gap, at the zone-boundary point k = (0, 1, 0), is forbidden or nearly so: its Kane energy 2|p|²/m is under 0.01 eV. No transition at that point up to 3.0 eV higher has a mean Kane energy of 1 eV.", "Some polarisation reaches 1 per μm at 2.54 eV, and at 2.67 eV all of them do, a spread of 0.13 eV. By axis, it is first reached at 2.67 eV along a, 2.54 eV along b and 2.57 eV along c.", "Up to 9 eV, the mean ε₂, smoothed, has a peak of 2.0 at 2.9 eV.", "The mean index rises by 0.2183 from 656 to 486 nm, for an Abbe number of 6.3, which doesn't count, since the crystal absorbs at or near those wavelengths.", "Sunlight (AM1.5G) offers 8.4 mA/cm² above the band gap of 2.33 eV, of which a film 500 nm thick on a mirror, with no reflection at its front, absorbs 5.9. With only the radiative loss of a perfect absorber with that gap, a film's efficiency would be 11.0%. That is as uncertain as the absorption near the edge.", "The shift exceeds the gap that it corrects, so the strength of the absorption near the edge is uncertain. Where that absorption is strong, the index is uncertain too, even at long wavelengths. In a magnet one shift for all transitions is crude, and those within an ion's own shell, which colour many such crystals, are missing.", "The remaining notes are on the crystal's structure and ground state.", "The crystal's relaxation began in space group Ia-3 with 40 atoms in the primitive cell, and didn't keep that symmetry.", "The magnetic order is undecided, since the lowest states are too close to rank with confidence."]}, "run_times": {"this_property": ["HSE06 single point with band energies (40 atoms, 3×3×3 k-mesh, bands at 3 k-points, spin-polarised): 2.7 min on 32 vCPUs (AMD EPYC).", "r²SCAN+U single point with independent-particle optics, 2 runs (40 atoms, 96 k-points, spin-polarised): 4.5 min (1 k-point for the optics, 129 empty bands) and 35 min (180 empty bands) on 16 vCPUs (AMD EPYC).", "Together these used 12 vCPU-hours."]}}